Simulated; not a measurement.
{"formula": "ZnSnAs2", "space_group": "I-42d", "property": "a U for most anions' p and metals' d shells, and the gap", "method": {"name": "ACBN0, starting from the crystal as relaxed in r²SCAN+rVV10", "program": "Octopus 16.4; Quantum ESPRESSO 7.5", "run_in": "PBEsol+U by ACBN0", "as_run": ["Octopus calculated a U, less its J, for each shell below, from its own orbitals and occupations by ACBN0, self-consistently in PBEsol, without spin or spin–orbit coupling and with no atom moved."], "by_quantity": ["band gap: PBEsol with ACBN0's U's"], "in_general": "ACBN0 gives most anions' p shells and most metals' filled or filling d shells a U, from their Hartree–Fock energy, self-consistently in PBEsol without spin–orbit coupling. Its orbitals aren't orthogonalised, which can change gaps by 1 eV. A magnet starts from its ground state's order, and its orbitals' states aren't searched. On 67 crystals, four magnetic, our tests missed measured gaps by 0.5 eV on average, and by up to 2.4. Octopus calculates the U's and the bands, and Quantum ESPRESSO checks the gap with the same U's. Our own scripts read the gaps from them."}, "notes": ["Octopus calculated a U, less its J, for each shell below, from its own orbitals and occupations by ACBN0, self-consistently in PBEsol, without spin or spin–orbit coupling and with no atom moved.", "Hubbard U: Sn 4d 17.07, Zn 3d 18.07 and As 4p 3.28 eV. No other shell gets one. A state counts towards a U by its share on that shell, so the U is smaller, often by half, where the shell's band mixes with another.", "The band edges were sought on the k-mesh, and at the ground state's own edges and nearest valleys."], "values": {"band_gap_by_ACBN0_in_eV": 0.48, "mean_U_of_the_most_electronegative_anion's_p_shell_by_ACBN0_in_eV": 3.3}, "structure": {"cell": {"a": 5.84, "c": 11.715}, "sites": [["Zn", "4a", 0, 0, 0], ["Sn", "4b", 0, 0, 0.5], ["As", "8d", 0.2262, 0.25, 0.125]], "relaxed_in": "r²SCAN+rVV10", "starting_structure": "a measured one from the Crystallography Open Database"}, "notes_on_the_results": {"notes": ["Band gap: those U's give 0.48 eV (Quantum ESPRESSO, which checks it, gives 0.50 eV). It is direct. In plain PBEsol, on the same structure, there is no gap."]}, "run_times": {"this_calculation": ["Octopus, PBEsol ACBN0 self-consistent DFT+U ground state with a second run without U (8 atoms, 32 k-points, 42×34×42 real-space grid): 19 min on 16 vCPUs (AMD EPYC)."]}}